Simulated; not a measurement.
{"formula": "LaYH2I4", "space_group": "P-6m2", "property": "Bader charges", "method": {"name": "r²SCAN+rVV10, with Bader's analysis of the density", "program": "our DFT code", "known_error": "In our tests on over 100 crystals, our DFT code's and VASP's mean charges of an element differed by 0.01 e in the median, and by about 0.3 e at most, in perchlorates, where our DFT code's match a calculation with all the electrons."}, "notes": ["Sites are numbered by element in the order of the structure's list, and are given only where an element's atoms differ by 0.05 e or more.", "A Bader charge is not an oxidation state: in a salt it's usually smaller, and in an alloy it also counts how the atoms share the space.", "Our own script averages the atoms' charges, and gives any maximum of the density on a bond between two like atoms of a non-metal or metalloid to those atoms.", "The values leave out spin–orbit coupling.", "The remaining notes are on the crystal's structure and ground state.", "The gap of a halide in r²SCAN+rVV10 is typically 25 to 35% too narrow, by our tests."], "structure": {"cell": {"a": 4.101, "c": 15.509}, "sites": [["La", "1a", 0, 0, 0], ["Y", "1b", 0, 0, 0.5], ["H", "1c", "1/3", "2/3", 0], ["H", "1f", "2/3", "1/3", 0.5], ["I", "2h", "1/3", "2/3", 0.3662], ["I", "2i", "2/3", "1/3", 0.1435]], "relaxed_in": "r²SCAN+rVV10", "starting_structure": "a calculated one from the Open Quantum Materials Database"}, "values": {"mean_charges_e": {"La": 1.79, "Y": 1.95, "H": -0.63, "I": -0.62}, "charges_of_unlike_sites_e": {"I1": -0.64, "I2": -0.59}, "mean_basin_volumes_Å3": {"La": 20.5, "Y": 15.2, "H": 8.8, "I": 43.1}}, "ground_state": {"method": "r²SCAN+rVV10", "program": "our DFT code", "energy_above_hull_meV_per_atom": 13, "magnetic_order": "none"}, "run_times": {"this_property": ["Our DFT code, r²SCAN+rVV10 single point with Bader charges (8 atoms, 243 k-points): 18 s on 4 vCPUs (Intel Xeon)."]}}